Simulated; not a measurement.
{"formula": "LiAsF6·H2O", "space_group": "Imma", "property": "relaxed structure and formation energy", "method": {"name": "r²SCAN", "program": "dft", "known_error": "On oxides and halides in our tests, it missed measured formation enthalpies by 0.07 eV per atom and volumes by 1% on average. Its competing phases and elements may have used any of our builds. Put on one zero, their energies agreed within 0.13 meV per atom in nine of ten, but about one magnetic run in fifty ended in another state."}, "notes": ["A learned potential took the relaxation's first steps, and DFT finished it. No distortion of lower symmetry was looked for, except any that an order of spins or orbitals brings, so the crystal may be unstable against one.", "The hull is built from a list of measured and predicted phases of these elements, in the same method. Most of those were relaxed by a learned potential and then loosely by DFT, which in a few left the potential's cell as it was.", "A label such as F1 counts that element's sites, in the structure's order.", "Our list of phases has no other structure of this formula, so none was compared.", "The gap of a halide in r²SCAN is typically 25 to 35% too narrow, by our tests."], "structure": {"cell": {"a": 7.406, "b": 10.491, "c": 6.129}, "sites": [["Li", "4c", 0.25, 0.25, 0.25], ["H", "8h", 0, 0.1766, 0.5143], ["As", "4a", 0, 0, 0], ["O", "4e", 0, 0.25, 0.4181], ["F", "8h", 0, 0.0293, 0.7221], ["F", "16j", 0.1663, 0.1157, 0.035]], "relaxed_in": "r²SCAN", "before_relaxation": {"source": "a calculated one from the Materials Project", "space_group": "Imma", "cell": {"a": 7.584, "b": 10.733, "c": 6.303}, "sites": [["Li", "4c", 0.25, 0.25, 0.25], ["H", "8h", 0, 0.1775, 0.5134], ["As", "4a", 0, 0, 0], ["O", "4e", 0, 0.25, 0.4185], ["F", "8h", 0, 0.0329, 0.7252], ["F", "16j", 0.1655, 0.1152, 0.0384]]}}, "values": {"formation_energy_eV_per_atom": -2.174, "energy_above_hull_meV_per_atom": 0, "cohesive_energy_eV_per_atom": 3.74, "band_gap_eV": 5.68, "gap_is_direct": true, "least_direct_gap_eV": 5.68, "density_g_per_cm3": 2.98, "volume_Å3_per_atom": 10.82, "magnetic_order": "none", "dimensions_of_bonding": 3, "is_polar": false, "nearest_neighbours_Å": {"H–O": 0.97, "As–F": 1.73, "Li–F": 2.03}, "neighbours": {"Li": "4 F at 2.03 Å and 2 O at 2.12 Å [LiF₄O₂ octahedron]", "H": "1 O at 0.97 Å, facing 1 F at 2.00 Å (O–H···F 178°)", "As": "6 F (2 at 1.73 and 4 at 1.74 Å) [AsF₆ octahedron]", "O": "2 H at 0.97 Å (105° apart) and 2 Li at 2.12 Å (Li–O–Li 122°)", "F1": "1 As at 1.73 Å", "F2": "1 As at 1.74 Å and 1 Li at 2.03 Å"}, "shortest_distances_of_other_pairs_Å": {"Li–Li": 3.7}, "lowest_mixture_of_other_formulas": [{"formula": "LiAsF6·3H2O", "space_group": "P6_3mc", "share_of_atoms": 0.515, "formation_energy_eV_per_atom": -1.776, "structure_is_from": "the Materials Project"}, {"formula": "LiAsF6", "space_group": "R-3", "share_of_atoms": 0.485, "formation_energy_eV_per_atom": -2.588, "structure_is_from": "the Materials Project"}], "energy_above_that_mixture_meV_per_atom": -4}, "measured": ["Measured at an unlisted temperature: a = 7.484 Å, b = 10.494 Å and c = 6.222 Å (Acta Crystallographica C, 1998; COD 2007238). The relaxed volume is 2.5% smaller. In the measured cell, the relaxed fractional coordinates put every atom but H within 0.07 Å of its measured place, and every H within 0.18 Å. A measured place of H is often rough, above all where it was found with X-rays, which hardly see H and put it too near the atom that it is bonded to."], "notes_on_the_results": {"notes": ["Through its 2 O and 4 F, Li shares corners with 2 Li (Li–O–Li 122°) and 4 As. Through its 6 F, As shares corners with 4 Li.", "The formation energy is relative to bcc Li, H₂ molecules, black As (not its usual form), O₂ molecules and F₂ molecules.", "The relaxed crystal is itself among the listed phases, one from the Materials Project, and the Materials Project or the COD lists a sample in its space group.", "No moments survive from a start with parallel spins.", "The band gap is direct, at Γ."]}, "run_times": {"relaxation_and_ground_state": ["r²SCAN single point, 2 runs (22 atoms): 12 s (45 k-points, spin-polarised) and 16 s (160 k-points) on 4 vCPUs (AMD EPYC).", "r²SCAN relaxation (22 atoms, 45 k-points, 6 steps): 10 s on 16 vCPUs (AMD EPYC).", "r²SCAN single point with band energies (22 atoms, 45 k-points, bands at 65 k-points): 9 s on 16 vCPUs (AMD EPYC).", "r²SCAN single point with band energies (22 atoms, 45 k-points, bands at 4 k-points): 8 s on 4 vCPUs (AMD EPYC).", "Together these used 7.5 vCPU-minutes."]}}